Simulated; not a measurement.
{"formula": "SrPd5Si3", "space_group": "Cmcm", "property": "relaxed structure and formation energy", "method": {"name": "r²SCAN", "program": "dft", "known_error": "On alloys and other crystals with few anions or none in our tests, it missed measured formation enthalpies by 0.05 eV per atom and volumes by 1.5% on average. Its competing phases and elements may have used any of our builds. Put on one zero, their energies agreed within 0.13 meV per atom in nine of ten, but about one magnetic run in fifty ended in another state."}, "notes": ["A learned potential took the relaxation's first steps, and DFT finished it. No distortion of lower symmetry was looked for, except any that an order of spins or orbitals brings, so the crystal may be unstable against one.", "The hull is built from a list of measured and predicted phases of these elements, in the same method. Most of those were relaxed by a learned potential and then loosely by DFT, which in a few left the potential's cell as it was.", "In our tests the cohesive energies of 22 transition metals missed by 0.4 eV per atom on average, and a compound carries its elements' errors in proportion.", "The states at the Fermi level are averaged over about 0.1 eV.", "A label such as Pd1 counts that element's sites, in the structure's order.", "The formation energy is relative to fcc Sr (ferromagnetic in r²SCAN, unlike the real metal; the moments lower that metal by about 8 meV per Sr atom), fcc Pd (ferromagnetic in r²SCAN, unlike the real metal; the moments lower that metal by about 10 meV per Pd atom) and diamond Si.", "Our list of phases has no other structure of this formula, so none was compared."], "structure": {"cell": {"a": 3.935, "b": 12.506, "c": 12.678}, "sites": [["Sr", "4c", 0, 0.157, 0.25], ["Pd", "4a", 0, 0, 0], ["Pd", "8f", 0, 0.2041, 0.5716], ["Pd", "8f", 0, 0.4463, 0.1447], ["Si", "4c", 0, 0.8877, 0.25], ["Si", "8f", 0, 0.3855, 0.5356]], "relaxed_in": "r²SCAN", "before_relaxation": {"source": "a calculated one from the Alexandria database", "space_group": "Cmcm", "cell": {"a": 3.961, "b": 12.616, "c": 12.784}, "sites": [["Sr", "4c", 0, 0.1569, 0.25], ["Pd", "4a", 0, 0, 0], ["Pd", "8f", 0, 0.2043, 0.5722], ["Pd", "8f", 0, 0.4467, 0.1448], ["Si", "4c", 0, 0.888, 0.25], ["Si", "8f", 0, 0.3853, 0.5359]]}}, "values": {"formation_energy_eV_per_atom": -0.735, "energy_above_hull_meV_per_atom": 14, "cohesive_energy_eV_per_atom": 4.77, "band_gap_eV": 0.0, "states_at_fermi_level_per_eV_per_atom": 0.36, "unenhanced_sommerfeld_coefficient_mJ_per_K2_per_mol_of_atoms": 0.85, "density_g_per_cm3": 7.49, "volume_Å3_per_atom": 17.33, "magnetic_order": "none", "dimensions_of_bonding": 3, "is_polar": false, "nearest_neighbours_Å": {"Pd–Si": 2.31, "Sr–Si": 3.37}, "neighbours": {"Sr": "7 Si (1 at 3.37, 4 at 3.40 and 2 at 3.49 Å), 12 Pd at 3.47 to 3.86 Å and 2 Sr at 3.94 Å", "Pd1": "4 Si at 2.48 Å, 6 Pd (2 at 2.71 and 4 at 2.77 Å) and 2 Sr at 3.73 Å [2 more Si at 3.47 Å]", "Pd2": "4 Si (1 at 2.31, 1 at 2.54 and 2 at 2.64 Å), 5 Pd (1 at 2.71, 2 at 2.88 and 2 at 2.91 Å) and 2 Sr at 3.47 Å", "Pd3": "4 Si (1 at 2.41, 2 at 2.49 and 1 at 2.52 Å), 5 Pd (1 at 2.67, 2 at 2.77 and 2 at 2.88 Å) and 2 Sr at 3.55 Å", "Si1": "6 Pd (4 at 2.49 and 2 at 2.54 Å) and 3 Sr (1 at 3.37 and 2 at 3.49 Å) [2 more Pd at 3.47 Å]", "Si2": "7 Pd at 2.31 to 2.64 Å, 1 Si at 3.00 Å and 2 Sr at 3.40 Å"}, "lowest_mixture_of_other_formulas": [{"formula": "SrPd3Si2", "space_group": "Imm2", "share_of_atoms": 0.667, "formation_energy_eV_per_atom": -0.782, "structure_is_by_analogy": true}, {"formula": "Pd2Si", "space_group": "P-62m", "share_of_atoms": 0.333, "formation_energy_eV_per_atom": -0.683, "structure_is_from": "the Materials Project"}], "energy_above_that_mixture_meV_per_atom": 14}, "notes_on_the_results": {"notes": ["The relaxed crystal is itself among the listed phases, one from Alexandria.", "No lower state came from starting with parallel spins."]}, "run_times": {"relaxation_and_ground_state": ["The learned potential PET-MAD, first guess at the structure, which DFT may not use (18 atoms): 11 s on 4 vCPUs (AMD EPYC).", "r²SCAN single point, 2 runs (18 atoms): 17 s (96 k-points, light settings) and 23 s (40 k-points, spin-polarised) on 4 vCPUs (AMD EPYC).", "r²SCAN single point, 3 runs (18 atoms): from 11 s (96 k-points, spin-polarised, light settings) to 28 s (324 k-points) on 16 vCPUs (AMD EPYC), summing to 50 s.", "r²SCAN relaxation (18 atoms, 180 k-points, 4 steps): 18 s on 16 vCPUs (AMD EPYC).", "r²SCAN single point with band energies (18 atoms, 180 k-points, bands at 150 k-points): 23 s on 16 vCPUs (AMD EPYC).", "Together these used 28 vCPU-minutes."]}}